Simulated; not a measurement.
{"formula": "UHSI", "space_group": "R3m", "property": "effective masses", "method": {"name": "r²SCAN+rVV10 without spin–orbit coupling or phonons, as the bare bands' conductivity masses, averaged over each edge's carriers at 300 K", "program": "The DFT code and BoltzTraP2 26.3.1"}, "notes": ["A carrier's mass is the harmonic mean over directions.", "The distance to the next band is the least at one k-point, among the states within 0.1 eV of the edge.", "The masses are averaged over magnetic domains.", "A density-of-states mass is that of one band with both spins which would hold as many carriers.", "The moments are held in their order, which a real crystal may have lost at 300 K. Another order, even of nearly the same energy, can halve or double a heavy mass.", "Values are capped at 50 mₑ. A heavier mass is only rough, and the interpolation's noise can make it far too light.", "In reality an actinide's 5f bands are much changed by spin–orbit coupling and by correlation, which are left out, so the figures for any edge that is made of them are only a rough guide.", "Coordinates of k are in the reciprocal axes of the conventional cell.", "The remaining notes are on the crystal's structure and ground state.", "A partly filled 5f shell has several states in r²SCAN, and a calculation can end in one that is up to 0.1 eV per atom above the lowest, with another gap and another ranking of the magnetic orders.", "The ground state's moments on uranium are the spins alone, without the orbital moments that spin–orbit coupling brings. The real moments on uranium, and their order, may be quite different, or they may vanish.", "r²SCAN puts the filled 5f levels of uranium too high and the empty ones too low, so the real gap may be much wider than r²SCAN's.", "The ground state's two gaps alone don't show whether spin–orbit coupling has inverted the bands.", "With spin–orbit coupling a gap in r²SCAN+rVV10 is usually too narrow, unless the bands are inverted, so it needn't be nearer the real one than the gap without.", "r²SCAN+rVV10 can choose the wrong magnetic order, or give one to a crystal that really has none."], "caution": "Some of these results are doubtful; see the notes after them.", "structure": {"cell": {"a": 3.914, "c": 20.967}, "sites": [["U", "3a", 0, 0, 0], ["H", "3a", 0, 0, 0.3422], ["S", "3a", 0, 0, 0.5947], ["I", "3a", 0, 0, 0.7741]], "relaxed_in": "r²SCAN+rVV10", "starting_structure": "a calculated one from the Alexandria database"}, "values": {"electron_mass_mₑ": 8.0, "electron_masses_by_direction_mₑ": {"in the ab plane": 5.5, "along c": "over 50"}, "electron_density_of_states_mass_mₑ": 8.4, "effective_density_of_conduction_states_at_300_K_per_cm3": 6.1e+20, "conduction_bottom_at": "near k = (0.32, 0.32, 0)", "distance_to_the_next_conduction_band_of_its_spin_eV": 0.08, "distance_to_the_conduction_bottom_of_the_other_spin_eV": 0.74, "hole_mass_mₑ": 6.4, "hole_masses_by_direction_mₑ": {"in the ab plane": 4.5, "along c": "over 50"}, "hole_density_of_states_mass_mₑ": 7.9, "effective_density_of_valence_states_at_300_K_per_cm3": 5.6e+20, "valence_top_at": "near k = (0, 0.16, 0.24)", "distance_to_the_next_valence_band_of_its_spin_eV": 0.02, "distance_to_the_valence_top_of_the_other_spin_eV": 1.29}, "ground_state": {"method": "r²SCAN+rVV10", "program": "dft", "energy_above_hull_meV_per_atom": 76, "magnetic_order": "ferromagnetic"}, "notes_on_the_results": {"notes": ["Spin–orbit coupling, which is left out, takes much of r²SCAN+rVV10's gap, so the real masses may be far from these, and even several times lighter.", "Electrons, whose edge lies at a point near k = (0.32, 0.32, 0): 5.53 mₑ in the ab plane and 66 along c, with a harmonic mean of 7.96. Their density-of-states mass, that of one band with both spins which would hold as many carriers as all their valleys do, is 8.39 mₑ. At the edge's own wavevector, the next band of its spin lies 0.23 eV higher. Among the states within 0.1 eV of the edge, that vertical distance falls to about 0.08 eV. The other spin's edge lies about 0.74 eV higher.", "Holes, whose edge lies at a point near k = (0, 0.16, 0.24): 4.49 mₑ in the ab plane and 51 along c, with a harmonic mean of 6.45. Their density-of-states mass, that of one band with both spins which would hold as many carriers as all their valleys do, is 7.88 mₑ. At the edge's own wavevector, the next band of its spin lies 0.05 eV lower. Among the states within 0.1 eV of the edge, that vertical distance falls to about 0.02 eV. The other spin's edge lies about 1.29 eV lower.", "HSE06 puts the valence top near k = (0.11, 0.11, 0), so the holes' masses may differ from these.", "The gap of these bands, 0.60 eV, is well under HSE06's, 2.39, so their edges may be other states than the real ones, or have other shapes.", "The remaining notes are on the crystal's structure and ground state.", "A distortion to a lower symmetry strains the crystal by up to 0.4% and shifts atoms by up to 0.02 Å, which is averaged out in the structure that is given."], "on_the_method": {"known_error": "We have no test on magnets or on bands as narrow as its electrons' and holes', whose masses depend strongly on the functional, and whose real carriers often hop as small polarons."}}, "run_times": {"this_property": ["r²SCAN+rVV10 single point with band energies, 4 runs (4 atoms, 400 k-points, spin-polarised): from 9 s (bands at 164 k-points) to 40 s (bands at 320 k-points) on 16 vCPUs, summing to 72 s.", "r²SCAN+rVV10 single point with band energies (4 atoms, 400 k-points, bands at 2 k-points, spin-polarised): 60 s on 4 vCPUs (Intel Xeon).", "BoltzTraP2, band interpolation and Boltzmann transport (4 atoms, 5 bands, 421 irreducible k-points): 7 s on 4 vCPUs (AMD EPYC).", "Together these used 24 vCPU-minutes."]}}